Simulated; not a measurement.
{"what": "The least recoil energy that knocks HfCl₂ off a surface, as in sputtering and in the ion step of plasma atomic layer etching", "surface": "hydroxylated monoclinic HfO₂(-111), with 2.3 terminal OH and 2.3 bridging OH per nm², then modified (OH replaced by Cl: 4 in the cell, or 3.1 per nm²)", "kick": "It's given to the group HfCl₂, led by its Hf, with ligands that it shared with its neighbours, along the outward normal. All its atoms get the same velocity, whereas a real collision usually hits one. Of a recoil of the Hf alone, only 72% would be the motion of the group as a whole, so its threshold could be quite different.", "series": "Other records change the material, its ending, the modifier, its coverage, the kicked atoms or the angle.", "method": "Born–Oppenheimer molecular dynamics in plane-wave PAW DFT, with r²SCAN in VASP, a cutoff of 400 eV and no dipole correction. It has Γ alone, Gaussian smearing of 0.08 eV, whose free energy it follows, and the PAW files Cl, H, Hf_pv and O.", "search": "The kicked atoms are given one common velocity, and the rest start still, at 0 K. Velocity Verlet moves them on VASP's forces, with no thermostat and a time step that keeps each move under about 0.1 Å. As bonds stretch, the electrons are solved again from spin-polarised starts, and a lower state is taken. A trial near the threshold then goes back to about where that state became the lower. The energy that it still gains is added to the outward motion of the kicked atoms and their ligands. A trial ends once the leading atom has turned back, or has come clear, with whatever it carries, by 2.5 Å more than the covalent radii's sum and at least 4 Å, or by 0.8 Å less once it's over the whole slab and pulled by under 0.2 eV/Å. One that does neither in 1.6 ps or 700 steps, or that nears the slab's next image, counts as not leaving. One that is clear counts as leaving if it has energy to spare. That is its kinetic energy along the normal, less the binding that remains and the numerical drift of the total energy, of which a hot molecule, or one with atoms that weren't kicked, is charged only its rise's share. The binding comes from the slab and the fragment calculated apart, each neutral and as it stands. Kicks are tried until one that takes it off and one that doesn't lie within 6%. That assumes that a stronger kick never does less, which can fail where the atom runs into others or can take them with it. Where that seemed likely, a weaker kick was tried too.", "limits": "This is one site and one direction, and counts only the first flight. What leaves is taken to be neutral, and the electrons stay in their lowest state that was found. Their total spin is free to change, which a real flight may be too quick for, and would then cost more. There are no vibrations, which would spread the threshold, and no spin–orbit coupling, which would lower it for a heavy open-shell atom. It isn't the ion energy at which sputtering begins, since an ion passes on only part of its energy, and that has to be turned outwards.", "check_against_measurements": "Three thresholds in r²SCAN were checked against electron-beam damage. A threshold's largest part is the energy to free an atom, which was checked by 24 elements' cohesive energies, without zero-point or spin–orbit terms. In r²SCAN those are a mean of 0.36 eV (6%) off, and the differences between elements 0.51 eV (25%), of which 94% have the right sign. The three thresholds meet the marks that were set beforehand, and those differences miss theirs, of 20%. Neither check has a surface of this sort, so it's unchecked.", "slab": "Hf₃₆Cl₄H₈O₇₄, over 131 Å². The slab was cut from the bulk crystal, with 3 trilayers, of which the lowest is held. Water was split on it, at places that were sought with the learned potential PET-MAD and ranked in r²SCAN+rVV10. Its back has the same ending, which is held too. Of the surface before its modification: A terminal OH can lean over to bridge two Hf at almost no change of energy, so an adsorbate can move it. On the like face of ZrO₂ every OH is bridging. The modified layer is the lowest, in r²SCAN+rVV10 in our DFT code, of those that learned potentials proposed after 5,611 trial structures. A plasma leaves a layer that is less ordered, and often thicker. Its lattice is r²SCAN+rVV10's, from our DFT code. Its free atoms were relaxed in r²SCAN in VASP, to a largest force of 0.02 eV/Å.", "threshold_in_r²SCAN": {"eV": 17.9, "between_eV": [17.46, 18.42], "found": "as the middle of those two kicks, to within 2.7%", "the_Hf_leaves_just_above_it_as": "HfCl₂O"}, "the_kicked_atoms": {"about": "In r²SCAN, before the kick. Bonds are judged by distance, up to 1.25 times the covalent radii's sum, but none is counted between a compound's cations, and only one for an H on a non-metal. Bader's charges scatter by about 0.1 e between like atoms.", "kicked_mass_Da": 249.4, "depth_of_the_Hf_under_the_highest_atom_Å": 1.83, "bonds_to_the_rest_Å": {"Hf–O": [2.02, 2.08, 2.13, 2.15, 2.19], "Cl–Hf": [2.59, 2.64, 3.35]}, "bonds_within_the_group_Å": {"Hf–Cl": [2.54, 3.01]}, "Bader_charges_e": {"the_kicked_Hf": 2.61, "the_whole_group": 1.21, "mean_of_the_atoms_that_hold_it": {"Hf": 2.61, "O": -1.3}}, "the_slab's_gap_on_these_k_points_eV": 4.53}, "frozen_removal_energy": {"about": "The energy to take the kicked atoms far away with every atom frozen, theirs and the slab's, as single points on the r²SCAN structure. The slab and the free atoms are each neutral, and each the lowest that a few starting spins led to. The other methods start from r²SCAN's electronic states, and only rVV10 has long-range dispersion. Nothing relaxes, so it's more than a desorption energy.", "eV": {"r²SCAN": 19.71, "r²SCAN+rVV10": 20.34, "PBEsol": 19.41, "RPBE": 16.65, "HSE06": 19.68}, "the_methods": "agree that it costs energy", "spread_eV": 3.69, "spread_%_of_r²SCAN's": 18.7, "moments_in_r²SCAN_μB": {"free HfCl₂": 0, "the slab that is left": 2.0}}, "trials_in_r²SCAN": [{"kick_eV": 17.46, "outcome": "the Hf turned back", "after_fs": 798, "steps_calculated": 532, "highest_rise_of_the_group's_centre_Å": 4.94, "drift_of_the_total_energy_%_of_the_kick": 7.1}, {"kick_eV": 18.42, "outcome": "HfCl₂O leaves", "after_fs": 292, "steps_calculated": 195, "highest_rise_of_the_group's_centre_Å": 4.69, "kinetic_energy_along_the_normal_eV": 0.75, "binding_that_remains_eV": 0.18, "spare_eV": 0.45, "drift_of_the_total_energy_%_of_the_kick": 2.4}, {"kick_eV": 21.85, "outcome": "HfCl₂O leaves", "after_fs": 231, "steps_calculated": 154, "highest_rise_of_the_group's_centre_Å": 5.21, "kinetic_energy_along_the_normal_eV": 3.39, "binding_that_remains_eV": 0.19, "spare_eV": 3.05, "drift_of_the_total_energy_%_of_the_kick": 1.8}, {"kick_eV": 27.9, "outcome": "HfCl₂O leaves", "after_fs": 171, "steps_calculated": 114, "highest_rise_of_the_group's_centre_Å": 5.23, "kinetic_energy_along_the_normal_eV": 7.77, "binding_that_remains_eV": 0.27, "spare_eV": 7.34, "drift_of_the_total_energy_%_of_the_kick": 1.1}], "the_slowest_flight_that_left": {"about": "In r²SCAN, after the kick of 18.42 eV. The rise, the kinetic energy and the pull are along the normal, for the centre of mass of the kicked atoms with any ligands that hung on them, less any that have broken away. Their moment is that within the PAW spheres, which hold only part of it.", "columns": ["fs", "rise_Å", "kinetic_energy_eV", "the_cell's_potential_energy_eV", "pull_back_eV_per_Å", "moment_μB"], "rows": [[14.8, 0.55, 16.09, 2.12, 6.7, 0.0], [29.8, 1.04, 12.55, 4.76, 6.94, 0.0], [46.3, 1.52, 9.61, 6.56, 5.25, 0.0], [65.8, 2.02, 7.3, 7.72, 4.32, 0.0], [88.3, 2.51, 5.09, 9.7, 4.53, 0.0], [116.8, 3.02, 3.27, 11.52, 3.9, 0.0], [152.8, 3.51, 1.82, 12.25, 2.65, 0.0], [203.8, 4.0, 0.9, 13.02, 1.45, 0.0], [268.3, 4.51, 0.79, 12.87, 0.18, 0.0]], "hardest_pull_eV_per_Å": 7.24, "at_a_rise_of_Å": 0.85, "as_HfCl₂O_comes_clear": {"angle_from_the_normal_deg": 52, "kinetic_energy_of_its_sideways_motion_eV": 1.21, "kinetic_energy_of_its_rotation_and_vibration_eV": 0.68, "kinetic_energy_of_the_slab_eV": 2.44, "largest_move_of_an_atom_of_the_slab_Å": 0.85}}, "tests_of_the_method": {"The frozen removal energy in r²SCAN on a shifted 2×2 mesh": {"eV": 19.73, "difference_eV": 0.02, "difference_%": 0.1}}, "structure": {"about": "In Å, with atoms counted from 0.", "cell": [[11.87, 0.0, 0.0], [-4.945, 11.033, 0.0], [0.0, 0.0, 25.0]], "symbols": ["H", "H", "H", "O", "O", "O", "H", "H", "H", "O", "O", "O", "O", "O", "O", "O", "O", "O", "Hf", "Hf", "Hf", "O", "O", "O", "Hf", "Hf", "Hf", "Hf", "Hf", "Hf", "O", "O", "O", "Hf", "Hf", "Hf", "O", "O", "O", "O", "O", "O", "O", "O", "O", "O", "O", "O", "O", "O", "O", "O", "O", "O", "Hf", "Hf", "Hf", "Hf", "Hf", "Hf", "O", "O", "O", "Hf", "Hf", "Hf", "O", "O", "O", "Hf", "Hf", "Hf", "O", "O", "O", "O", "O", "O", "O", "O", "O", "O", "O", "O", "O", "O", "O", "O", "O", "O", "Hf", "Hf", "Hf", "O", "O", "O", "Hf", "Hf", "Hf", "Hf", "Hf", "Hf", "O", "O", "O", "Hf", "Hf", "Hf", "O", "O", "O", "O", "O", "O", "O", "O", "H", "Cl", "Cl", "Cl", "H", "Cl"], "positions": [[0.148, 4.439, 2.0], [6.411, 8.122, 2.001], [5.751, 0.775, 2.004], [0.933, 4.409, 2.553], [7.196, 8.091, 2.554], [6.536, 0.742, 2.556], [1.708, 5.995, 2.787], [-3.897, 9.674, 2.787], [7.313, 2.317, 2.789], [2.221, 6.74, 3.193], [-3.384, 10.418, 3.194], [7.827, 3.063, 3.194], [-0.62, 7.793, 3.717], [10.59, 0.437, 3.717], [4.985, 4.115, 3.717], [4.84, 7.878, 3.891], [4.18, 0.523, 3.891], [-1.425, 4.201, 3.891], [9.5, 2.307, 4.263], [-1.71, 9.662, 4.263], [3.895, 5.984, 4.263], [2.403, 9.348, 4.307], [8.008, 5.67, 4.308], [1.743, 1.992, 4.309], [-1.849, 6.241, 4.467], [4.416, 9.918, 4.467], [3.756, 2.563, 4.468], [0.655, 3.841, 4.484], [6.92, 7.519, 4.484], [6.26, 0.164, 4.485], [-2.957, 8.05, 4.527], [8.253, 0.694, 4.528], [2.648, 4.372, 4.528], [1.168, 7.764, 4.787], [0.508, 0.409, 4.787], [6.774, 4.087, 4.787], [0.213, 5.793, 5.187], [6.478, 9.47, 5.187], [5.817, 2.116, 5.188], [-0.556, 2.245, 5.378], [5.71, 5.923, 5.378], [0.104, 9.6, 5.378], [2.897, 6.879, 5.728], [-2.708, 10.556, 5.728], [8.502, 3.201, 5.728], [-1.89, 6.475, 6.423], [4.372, 10.142, 6.42], [3.719, 2.802, 6.426], [6.622, 0.173, 6.79], [7.282, 7.516, 6.801], [1.021, 3.845, 6.796], [0.859, 7.661, 6.94], [6.469, 3.989, 6.944], [0.202, 0.307, 6.943], [-0.109, 5.658, 7.273], [5.496, 1.986, 7.276], [6.16, 9.336, 7.27], [5.985, 5.981, 7.589], [-0.275, 2.305, 7.575], [0.383, 9.661, 7.563], [4.214, 0.414, 7.5], [4.881, 7.761, 7.527], [-1.39, 4.087, 7.496], [-2.688, 10.877, 7.741], [2.914, 7.199, 7.736], [8.526, 3.512, 7.732], [9.64, 1.68, 7.733], [-1.567, 9.037, 7.743], [4.035, 5.362, 7.745], [-2.842, 7.473, 7.975], [8.36, 0.115, 7.971], [2.76, 3.791, 7.982], [8.021, 5.485, 8.334], [2.407, 9.17, 8.317], [1.759, 1.813, 8.327], [1.642, 5.648, 8.52], [7.246, 1.975, 8.525], [-3.961, 9.322, 8.515], [-1.115, 6.544, 8.827], [5.148, 10.226, 8.811], [4.51, 2.885, 8.839], [6.052, 6.415, 9.644], [0.441, 10.142, 9.581], [-0.211, 2.785, 9.588], [-2.309, 10.931, 9.866], [8.899, 3.58, 9.86], [3.281, 7.27, 9.86], [-3.19, 7.377, 10.061], [3.063, 11.051, 10.05], [2.409, 3.697, 10.061], [2.152, 9.091, 10.458], [7.803, 5.381, 10.442], [1.506, 1.728, 10.466], [0.145, 5.124, 11.14], [6.394, 8.794, 11.084], [5.759, 1.443, 11.13], [-3.56, 9.369, 10.694], [7.667, 2.006, 10.7], [2.038, 5.688, 10.687], [-1.07, 6.918, 10.757], [5.2, 10.584, 10.735], [4.542, 3.243, 10.772], [0.881, 7.499, 10.543], [6.517, 3.822, 10.641], [0.235, 0.135, 10.541], [-1.275, 3.502, 11.135], [-0.61, 10.868, 11.114], [4.939, 7.217, 11.123], [-1.513, 8.872, 11.246], [4.079, 5.201, 11.217], [9.725, 1.495, 11.164], [-2.28, 5.392, 11.444], [3.963, 9.087, 11.453], [3.323, 1.722, 11.454], [1.035, 9.902, 12.1], [0.381, 2.539, 12.103], [0.37, 1.98, 12.892], [2.564, 6.864, 12.933], [6.7, 6.249, 12.672], [-3.077, 10.52, 12.953], [1.014, 9.327, 12.877], [8.366, 3.08, 12.952]], "held_atoms": [0, 1, 2, 3, 4, 5, 6, 7, 8, 9, 10, 11, 12, 13, 14, 15, 16, 17, 18, 19, 20, 21, 22, 23, 24, 25, 26, 27, 28, 29, 30, 31, 32, 33, 34, 35, 36, 37, 38, 39, 40, 41, 42, 43, 44], "kicked_atoms": [107, 118, 117], "direction_of_the_kick": [0, 0, 1], "moves_of_over_0.2_Å_by_the_end_of_the_trial_at_18.42_eV": {"Hf 58": [0.17, -0.01, 0.16], "O 62": [0.16, -0.11, 0.16], "O 73": [0.09, 0.04, -0.21], "O 74": [0.19, 0.08, 0.2], "O 79": [0.04, -0.2, 0.1], "O 80": [0.18, -0.08, 0.06], "O 81": [-0.04, -0.68, 0.0], "O 82": [-0.04, -0.35, 0.19], "O 83": [0.09, -0.19, 0.16], "O 86": [-0.38, 0.12, 0.12], "O 87": [-0.17, -0.17, -0.04], "O 89": [0.51, 0.36, 0.31], "Hf 90": [-0.09, -0.06, 0.56], "Hf 92": [0.0, -0.16, 0.2], "O 94": [0.11, 0.01, 0.34], "O 95": [0.1, -0.21, -0.03], "Hf 97": [0.21, -0.18, 0.07], "Hf 98": [-0.25, 0.06, -0.22], "Hf 99": [-0.1, -0.09, 0.17], "Hf 100": [-0.03, -0.29, 0.14], "Hf 101": [0.31, -0.21, 0.0], "O 102": [-0.07, -0.11, 0.84], "O 103": [0.2, -0.21, 0.49], "Hf 105": [0.05, -0.04, 0.25], "Hf 106": [-0.14, -0.03, 0.19], "Hf 107": [-1.86, 0.82, 5.07], "O 108": [-0.13, -0.16, 0.14], "O 109": [-1.91, 1.48, 4.48], "O 110": [-0.01, -0.19, 0.09], "O 111": [-0.04, 0.0, 0.22], "O 112": [-0.22, 0.34, 0.52], "O 114": [-0.36, 0.0, 0.48], "O 115": [0.2, 0.06, 0.16], "Cl 117": [-0.34, 2.24, 4.86], "Cl 118": [-1.21, 1.37, 2.63], "H 120": [-0.71, -0.19, 0.18], "Cl 121": [0.66, 0.02, 0.4]}}, "run_times": ["r²SCAN relaxation in VASP (122 atoms): 628 s on 32 vCPUs (AMD EPYC).", "single point in VASP (r²SCAN), 7 runs (118 to 122 atoms): 172 to 993 s each on 32 vCPUs (AMD EPYC, Intel Xeon).", "single points of a free atom or molecule in VASP, in several spin states (r²SCAN), 4 runs (3 to 4 atoms): 168 to 354 s each on 16 vCPUs (AMD EPYC, Intel Xeon).", "a leg of a r²SCAN trajectory in VASP, 16 runs (122 atoms): 1,459 to 5,079 s each on 32 vCPUs (AMD EPYC, Intel Xeon).", "single points in VASP (r²SCAN, r²SCAN+rVV10, PBEsol, RPBE), 2 runs (119 to 122 atoms): 328 to 880 s each on 32 vCPUs (AMD EPYC, Intel Xeon).", "single points of a free atom or molecule in VASP, in several spin states (r²SCAN, r²SCAN+rVV10, PBEsol, RPBE) (3 atoms): 472 s on 16 vCPUs (AMD EPYC).", "r²SCAN single point in VASP, with Bader's charges by critic2 (122 atoms): 153 s on 32 vCPUs (AMD EPYC).", "single points in VASP (r²SCAN, HSE06), 2 runs (119 to 122 atoms): 910 to 3,505 s each on 32 vCPUs (AMD EPYC).", "single points of a free atom or molecule in VASP, in several spin states (r²SCAN, HSE06) (3 atoms): 578 s on 16 vCPUs (Intel Xeon)."]}